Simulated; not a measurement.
{"formula": "NiGa", "space_group": "Pm-3m", "property": "relaxed structure and ground state", "method": {"name": "BLYP", "program": "dft", "in_general": "The crystal is relaxed with density functional theory in a plane-wave PAW code, using BLYP, a GGA functional, with spin. DFT starts from a learned potential's guess (PET-MAD or PET-OMat) where that lies near the starting structure, and from the starting structure too where the guess goes far. A few collinear magnetic orders are tried wherever a moment survives, and the relaxation keeps the starting symmetry unless such an order lowers it. All this is at 0 K, for perfectly ordered crystals, without zero-point energy, spin–orbit coupling, a Hubbard U or long-range dispersion forces."}, "structure": {"cell": {"a": 2.976}, "sites": [["Ni", "1a", 0, 0, 0], ["Ga", "1b", 0.5, 0.5, 0.5]], "relaxed_in": "BLYP", "starting_structure": "a measured one from the Crystallography Open Database", "before_relaxation": {"space_group": "Pm-3m", "cell": {"a": 2.886}, "sites": [["Ni", "1a", 0, 0, 0], ["Ga", "1b", 0.5, 0.5, 0.5]]}}, "values": {"volume_Å3_per_atom": 13.18, "density_g_per_cm3": 8.09, "formation_energy_eV_per_atom": -0.186, "band_gap_eV": 0.0, "magnetic_order": "none"}, "measured": ["Measured at an unlisted temperature: a = 2.886 Å (Guérin and Guivarc’h, Journal of Applied Physics 66, 2122, 1989; COD 1523760). The relaxed volume is 9.7% larger."], "notes_on_the_results": {"notes": ["Relaxed NiGa: space group Pm-3m, 2 atoms in the primitive cell, 13.18 Å³ per atom, 8.09 g/cm³", "Neighbours: Ni has 8 Ga at 2.58 Å and 6 Ni at 2.98 Å. Ga has 8 Ni at 2.58 Å and 6 Ga at 2.98 Å.", "Formation energy: −0.186 eV per atom, from ferromagnetic fcc Ni (space group Fm-3m) and α-Ga (space group Cmce).", "Magnetism: no moments. No lower state came from starting with parallel spins.", "Band gap (BLYP): none, so it is a metal. The density of states at the Fermi level, averaged over about 0.1 eV, is 0.52 per eV per atom."]}, "run_times": {"this_calculation": ["BLYP single point, 4 runs (2 atoms): from 2 s (500 k-points, spin-polarised) to 4 s (2,048 k-points, spin-polarised, light settings) on 4 vCPUs, summing to 12 s.", "BLYP relaxation, 2 runs (2 atoms, 5 steps): 4 s (3,456 k-points) and 6 s (8,788 k-points) on 4 vCPUs (AMD EPYC).", "BLYP single point with band energies (2 atoms, 13×13×13 k-mesh, bands at 288 k-points): 3 s on 4 vCPUs (AMD EPYC).", "Together these used 1.7 vCPU-minutes."]}}